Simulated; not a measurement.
{"formula": "ZrPd8Al2", "space_group": "Immm", "property": "relaxed structure and formation energy", "method": {"name": "r²SCAN", "program": "dft", "known_error": "On alloys and other crystals with few anions or none in our tests, it missed measured formation enthalpies by 0.05 eV per atom and volumes by 1.5% on average. Its competing phases and elements may have used any of our builds. Put on one zero, their energies agreed within 0.13 meV per atom in nine of ten, but about one magnetic run in fifty ended in another state."}, "notes": ["A learned potential took the relaxation's first steps, and DFT finished it. No distortion of lower symmetry was looked for, except any that an order of spins or orbitals brings, so the crystal may be unstable against one.", "The hull is built from a list of measured and predicted phases of these elements, in the same method. Most of those were relaxed by a learned potential and then loosely by DFT, which in a few left the potential's cell as it was.", "In our tests the cohesive energies of 22 transition metals missed by 0.4 eV per atom on average, and a compound carries its elements' errors in proportion.", "The states at the Fermi level are averaged over about 0.1 eV.", "A label such as Pd1 counts that element's sites, in the structure's order.", "The formation energy is relative to ω-Zr (lower in r²SCAN than its usual form), fcc Pd (ferromagnetic in r²SCAN, unlike the real metal; the moments lower that metal by about 10 meV per Pd atom) and fcc Al.", "Our list of phases has no other structure of this formula, so none was compared."], "values": {"formation_energy_eV_per_atom": -0.721, "energy_above_hull_meV_per_atom": 55, "cohesive_energy_eV_per_atom": 4.87, "band_gap_eV": 0.0, "states_at_fermi_level_per_eV_per_atom": 0.35, "unenhanced_sommerfeld_coefficient_mJ_per_K2_per_mol_of_atoms": 0.82, "density_g_per_cm3": 9.71, "volume_Å3_per_atom": 15.49, "magnetic_order": "none", "dimensions_of_bonding": 3, "is_polar": false, "nearest_neighbours_Å": {"Pd–Al": 2.53, "Zr–Pd": 2.72}, "neighbours": {"Zr": "12 Pd (4 at 2.72, 4 at 2.81 and 4 at 2.89 Å) [cuboctahedron]", "Pd1": "2 Al at 2.68 Å, 7 Pd (1 at 2.74, 2 at 2.77 and 4 at 2.86 Å) and 2 Zr at 2.89 Å", "Pd2": "2 Zr at 2.72 Å, 8 Pd (2 at 2.74, 2 at 2.77 and 4 at 2.80 Å) and 2 Al at 2.85 Å [cuboctahedron]", "Pd3": "3 Al (2 at 2.53 and 1 at 2.66 Å), 8 Pd at 2.74 to 3.02 Å and 1 Zr at 2.81 Å", "Al": "10 Pd at 2.53 to 2.85 Å"}, "shortest_distances_of_other_pairs_Å": {"Zr–Al": 3.85}, "lowest_mixture_of_other_formulas": [{"formula": "ZrPd6Al", "space_group": "P4/mmm", "share_of_atoms": 0.727, "formation_energy_eV_per_atom": -0.757, "structure_is_from": "Alexandria"}, {"formula": "Pd2Al", "space_group": "Pnma", "share_of_atoms": 0.273, "formation_energy_eV_per_atom": -0.828, "structure_is_from": "the Materials Project"}], "energy_above_that_mixture_meV_per_atom": 55}, "structure": {"cell": {"a": 4.017, "b": 6.898, "c": 12.298}, "sites": [["Zr", "2a", 0, 0, 0], ["Pd", "4h", 0, 0.1987, 0.5], ["Pd", "4j", 0.5, 0, 0.1492], ["Pd", "8l", 0, 0.2809, 0.1652], ["Al", "4i", 0, 0, 0.3132]], "relaxed_in": "r²SCAN", "before_relaxation": {"source": "a calculated one from the Alexandria database", "space_group": "Immm", "cell": {"a": 4.038, "b": 6.983, "c": 12.43}, "sites": [["Zr", "2a", 0, 0, 0], ["Pd", "4h", 0, 0.1988, 0.5], ["Pd", "4j", 0.5, 0, 0.1495], ["Pd", "8l", 0, 0.2813, 0.1651], ["Al", "4i", 0, 0, 0.3134]]}}, "notes_on_the_results": {"notes": ["No lower state came from starting with parallel spins."]}, "run_times": {"relaxation_and_ground_state": ["The learned potential PET-MAD, first guess at the structure, which DFT may not use (11 atoms): 15 s on 4 vCPUs (Intel Xeon).", "r²SCAN single point, 5 runs (11 atoms): from 13 s (48 k-points, spin-polarised) to 34 s (480 k-points) on 4 vCPUs, summing to 1.7 min.", "r²SCAN relaxation, 2 runs (11 atoms): 10 s (243 k-points, 5 steps) and 16 s (480 k-points, 4 steps) on 16 vCPUs (AMD EPYC).", "r²SCAN single point with band energies (11 atoms, 300 k-points, bands at 233 k-points): 15 s on 16 vCPUs (AMD EPYC).", "Together these used 19 vCPU-minutes."]}}